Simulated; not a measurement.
{"formula": "Y4Ru3In", "space_group": "P4/mmm", "property": "optical response and colour of a metal", "method": {"name": "r²SCAN", "program": "dft", "known_error": "In our tests on 21 metals, its reflectance near 633 nm missed the measured one by 4 percentage points in the median, but by 19 to 28 in copper, TiN and AuAl₂, and in an earlier test by 38 in VN."}, "notes": ["The spectrum is that of independent particles, without local fields or spin–orbit coupling. The free electrons' damping isn't calculated, but taken as 0.1 eV. The transitions between bands are smeared by 0.1 eV, and their lifetimes, which would smooth peaks and dips, are left out.", "A reflectance is a flat surface's at normal incidence, and the colour is that of its mirror reflection in daylight. They and ε are means over polarisations. The film is free-standing and has that mean ε, and the sunlight is AM1.5G. The sphere is far smaller than the wavelength, and a value for a range is a mean over photon energy. The dip is the lowest clear local minimum from 390 to 750 nm, and its place is only rough.", "The lowest plasmon is taken as the first energy at which ε₁ rises through zero with an ε₂ under 2, or under 5 if that zero is sharp. The strongest peak of energy loss can lie far higher. Over 8 eV ε₁ often grazes zero, so the plasmon can be many eV wide, and another zero could have counted. Its energy hasn't been tested against measurement."], "structure": {"cell": {"a": 4.88, "c": 7.117}, "sites": [["Y", "4i", 0, 0.5, 0.2329], ["Ru", "1a", 0, 0, 0], ["Ru", "1b", 0, 0, 0.5], ["Ru", "1c", 0.5, 0.5, 0], ["In", "1d", 0.5, 0.5, 0.5]], "relaxed_in": "r²SCAN", "starting_structure": "a calculated one from the Alexandria database"}, "values": {"unscreened_plasma_energy_of_free_electrons_eV": 4.47, "least_unscreened_plasma_energy_over_polarisations_eV": 4.26, "polarisation_of_plasmon_and_onset": "along c", "lowest_plasmon_eV": 11.42, "interband_onset_eV": null, "reflectance_percent": {"450 nm": 44, "550 nm": 44, "633 nm": 52, "650 nm": 53}, "permittivity_at_633_nm": {"ε1": -2.7, "ε2": 13}, "dip_in_reflectance": {"wavelength_nm": 400, "reflectance_percent": 41}, "interband_ε2": {"0.5 eV": 62, "0.75 eV": 31, "1 eV": 33, "1.25 eV": 24, "1.5 eV": 18, "2 eV": 13, "3 eV": 11, "5 eV": 9.0}, "plasmonic_quality_−ε1/ε2_at_633_nm": 0.2, "colour_CIELAB": {"L*": 73, "a*": 5, "b*": 3, "C*": 5}, "sunlight_absorbed_by_an_opaque_piece_percent": 43, "daylight_through_a_10_nm_film_percent": 35, "width_of_hyperbolic_range_eV": 0.0, "absorption_of_a_small_sphere_in_water_um2_per_um3": {"400 to 700 nm": 18, "700 to 1350 nm": 6.4}, "mean_interband_ε2_from_800_to_2500_nm": 31}, "ground_state": {"method": "r²SCAN", "program": "dft", "energy_above_hull_meV_per_atom": 55, "magnetic_order": "none"}, "notes_on_the_results": {"notes": ["The free electrons' plasma energy is 4.47 eV (4.3 across c and 4.9 along c). The plasmon is given for light polarised along c, where the crystal conducts best. That polarisation's ε₁ first rises through zero at 2.36 eV, but with an ε₂ of 9.9 that is too damped to count as a plasmon. The lowest zero that is sharp, or has little loss, is the plasmon at 11.42 eV.", "For light polarised along c, the ε₂ of the transitions between bands is already over 1 at 0.3 eV, the lowest energy that is looked at, so no onset is given. A clear window, in which it stays under 1 just above the plasmon, is looked for only where the plasmon lies under 5 eV.", "At 633 nm, depending on the polarisation, it reflects 49% across c and 56% along c, a contrast of 7 points.", "The absorption of a small sphere of it in water has no strong, clear peak between 0.5 and 5 eV, but rises to 59 μm² per μm³ by 5 eV. The sphere's plasmon needs ε₁ near −3.5 and a small ε₂.", "From 2.05 eV to 2.35 eV, ε₁ is negative for one polarisation and positive for another, and that is the widest of several such stretches. But to count as hyperbolic it has to be larger in size than ε₂ in both, and no such range is 0.05 eV wide. Within that stretch it comes nearest at 2.23 eV, where ε is 2.1 + 13i across c and −1.7 + 10i along c."]}, "run_times": {"this_property": ["r²SCAN single point with independent-particle optics (8 atoms, 384 k-points, 192-point k-mesh for the optics, 138 bands, k·p interpolation between the k-points): 94 s on 4 vCPUs (AMD EPYC)."]}}